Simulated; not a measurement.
{"formula": "C13H11N3OS", "space_group": "P-1", "property": "effective masses", "method": {"name": "r²SCAN+rVV10 without spin–orbit coupling or phonons, as the bare bands' conductivity masses, averaged over each edge's carriers at 300 K", "program": "The DFT code and BoltzTraP2 26.3.1"}, "notes": ["A carrier's mass is the harmonic mean over directions.", "The distance to the next band is the least at one k-point, among the states within 0.1 eV of the edge.", "A density-of-states mass gives the effective density of states at 300 K, and can lie under the conductivity mass where a band isn't parabolic.", "Values are capped at 50 mₑ. A heavier mass is only rough, and the interpolation's noise can make it far too light.", "Coordinates of k are in the reciprocal axes of the conventional cell.", "The remaining notes are on the crystal's structure and ground state.", "In a crystal of molecules, the gap in r²SCAN+rVV10 was typically 35 to 45% narrower than by G₀W₀ in our tests."], "structure": {"cell": {"a": 8.519, "b": 8.656, "c": 9.075, "alpha": 91.08, "beta": 89.35, "gamma": 117}, "sites": [["C", "2i", 0.0029, 0.3143, 0.268], ["C", "2i", 0.0384, 0.4292, 0.8345], ["C", "2i", 0.0839, 0.6036, 0.7939], ["C", "2i", 0.1087, 0.857, 0.1361], ["C", "2i", 0.1197, 0.8643, 0.7275], ["C", "2i", 0.2723, 0.8792, 0.7864], ["C", "2i", 0.2731, 0.7192, 0.2593], ["C", "2i", 0.2769, 0.2853, 0.5394], ["C", "2i", 0.3163, 0.7801, 0.4031], ["C", "2i", 0.3749, 0.6597, 0.1787], ["C", "2i", 0.433, 0.2811, 0.6104], ["C", "2i", 0.464, 0.7807, 0.4674], ["C", "2i", 0.4801, 0.3421, 0.7548], ["H", "2i", 0.0961, 0.968, 0.6868], ["H", "2i", 0.1121, 0.1505, 0.9798], ["H", "2i", 0.1384, 0.3731, 0.3022], ["H", "2i", 0.1636, 0.2398, 0.6141], ["H", "2i", 0.2361, 0.827, 0.4641], ["H", "2i", 0.2395, 0.2062, 0.4386], ["H", "2i", 0.3071, 0.4182, 0.511], ["H", "2i", 0.3389, 0.6124, 0.0667], ["H", "2i", 0.4001, 0.9859, 0.8074], ["H", "2i", 0.4021, 0.3915, 0.8163], ["H", "2i", 0.4996, 0.8294, 0.5794], ["O", "2i", 0.2529, 0.7218, 0.8276], ["N", "2i", 0.0558, 0.2119, 0.9188], ["N", "2i", 0.1199, 0.715, 0.1927], ["N", "2i", 0.1467, 0.3862, 0.9037], ["S", "2i", 0.2641, 0.0633, 0.1355]], "relaxed_in": "r²SCAN+rVV10", "starting_structure": "a measured one from the Crystallography Open Database"}, "values": {"electron_mass_mₑ": 8.6, "electron_masses_by_direction_mₑ": {"at 12° from b": 4.8, "at 12° from c": 9.9, "at 10° from the normal to the bc plane": 23}, "electron_density_of_states_mass_mₑ": 6.1, "effective_density_of_conduction_states_at_300_K_per_cm3": 3.8e+20, "conduction_bottom_at": "zone-boundary point k = (0, 0.5, −0.5)", "distance_to_the_next_conduction_band_eV": 0.01, "hole_mass_mₑ": 20, "hole_masses_by_direction_mₑ": {"at 9° from b": 10, "at 9° from the normal to the bc plane": 26, "along c": "over 50"}, "hole_density_of_states_mass_mₑ": 10, "effective_density_of_valence_states_at_300_K_per_cm3": 8e+20, "valence_top_at": "Γ", "distance_to_the_next_valence_band_eV": 0.11}, "ground_state": {"method": "r²SCAN+rVV10", "program": "dft", "energy_above_hull_meV_per_atom": 256, "magnetic_order": "none"}, "notes_on_the_results": {"notes": ["Holes, whose edge lies at Γ: 10.1 mₑ at 9° from b, 25.8 at 9° from the normal to the bc plane and 110 along c, with a harmonic mean of 20.5. Their density-of-states mass, with all bands and valleys, is 10.1 mₑ. At the edge's own wavevector, the next band lies 0.33 eV lower. Among the states within 0.1 eV of the edge, that vertical distance falls to about 0.11 eV.", "The remaining notes are on the crystal's structure and ground state.", "Its volume ends 7% smaller than in the measured structure from which it began. The calculation leaves out thermal and zero-point expansion."], "on_the_method": {"known_error": "We have no test on crystals of molecules or on bands as narrow as its electrons' and holes', whose masses depend strongly on the functional, and whose real carriers often hop as small polarons."}}, "run_times": {"this_property": ["r²SCAN+rVV10 single point with band energies, 4 runs (58 atoms, 3×3×3 k-mesh): from 57 s (bands at 61 k-points) to 68 s (bands at 320 k-points) on 16 vCPUs (Intel Xeon), summing to 4.1 min.", "BoltzTraP2, band interpolation and Boltzmann transport (58 atoms, 5 bands, 266 irreducible k-points): 3 s on 4 vCPUs (AMD EPYC).", "Together these used 66 vCPU-minutes."]}}